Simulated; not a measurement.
{"formula": "Sr2La6Cu3TiO16", "space_group": "Cmmm", "property": "effective masses", "method": {"name": "r²SCAN without spin–orbit coupling or phonons, as the bare bands' conductivity masses, averaged over each edge's carriers at 300 K", "program": "The DFT code and BoltzTraP2 26.3.1", "known_error": "We have no test on magnets or on bands as narrow as its holes', whose masses depend strongly on the functional, and whose real carriers often hop as small polarons."}, "notes": ["A carrier's mass is the harmonic mean over directions.", "The distance to the next band is the least at one k-point, among the states within 0.1 eV of the edge.", "The moments are held in their order, which a real crystal may have lost at 300 K. Another order, even of nearly the same energy, can halve or double a heavy mass.", "Values are capped at 50 mₑ. A heavier mass is only rough, and the interpolation's noise can make it far too light.", "The remaining notes are on the crystal's structure and ground state.", "r²SCAN can choose the wrong magnetic order, or give one to a crystal that really has none."], "caution": "Some of these results are doubtful; see the notes after them.", "values": {"electron_mass_mₑ": 2.1, "electron_masses_by_direction_mₑ": {"along a": 0.7, "along c": "over 50", "along b": "over 50"}, "electron_density_of_states_mass_mₑ": 5.3, "effective_density_of_conduction_states_at_300_K_per_cm3": 3.1e+20, "distance_to_the_next_conduction_band_of_its_spin_eV": 0.0, "hole_mass_mₑ": 4.5, "hole_masses_by_direction_mₑ": {"along a": 1.7, "along b": 20, "along c": "over 50"}, "hole_density_of_states_mass_mₑ": 6.0, "effective_density_of_valence_states_at_300_K_per_cm3": 3.7e+20, "distance_to_the_next_valence_band_of_its_spin_eV": 0.0}, "structure": {"cell": {"a": 5.382, "b": 13.106, "c": 10.77}, "sites": [["Sr", "4i", 0, 0.1434, 0], ["La", "4j", 0, 0.1387, 0.5], ["La", "8n", 0, 0.36, 0.2559], ["Cu", "2c", 0.5, 0, 0.5], ["Cu", "4k", 0, 0, 0.2489], ["Ti", "2b", 0.5, 0, 0], ["O", "4i", 0, 0.3424, 0], ["O", "4j", 0, 0.3169, 0.5], ["O", "8n", 0, 0.1854, 0.2592], ["O", "8o", 0.2493, 0, 0.3751], ["O", "8o", 0.2538, 0, 0.1263]], "relaxed_in": "r²SCAN", "starting_structure": "a calculated one from the Materials Project"}, "ground_state": {"method": "r²SCAN", "program": "dft", "energy_above_hull_meV_per_atom": 26, "magnetic_order": "antiferromagnetic"}, "notes_on_the_results": {"notes": ["Electrons: 0.70 mₑ along a, 220 along c and 1200 along b, with a harmonic mean of 2.10. Their density-of-states mass, with all bands and valleys, is 5.30 mₑ. At the edge's own wavevector, the next band of its spin lies 0.07 eV higher. Among the states within 0.1 eV of the edge, that vertical distance falls to zero.", "Holes: 1.67 mₑ along a, 20.3 along b and 68 along c, with a harmonic mean of 4.52. Their density-of-states mass, with all bands and valleys, is 6.00 mₑ. At the edge's own wavevector, the next band of its spin lies 0.06 eV lower. Among the states within 0.1 eV of the edge, that vertical distance falls to zero.", "HSE06 puts a band edge in another valley, so the masses may differ from these.", "The gap of these bands, 1.10 eV, is well under HSE06's, 3.35, but HSE06 can overstate the gaps of such compounds, so either may be the nearer.", "The magnetic cell is twice as large as the crystal's primitive cell. That folds the bands, so the next band can be the same one, brought from another wavevector.", "The remaining notes are on the crystal's structure and ground state.", "Without a U, the gap in r²SCAN of a compound with moments on an open d shell can be several times too narrow."]}, "run_times": {"this_property": ["r²SCAN single point with band energies, 10 runs (56 atoms, 80 k-points, spin-polarised): from 65 s (bands at 1 k-point) to 5.4 min (bands at 160 k-points) on 16 vCPUs (AMD EPYC), summing to 37 min.", "BoltzTraP2, band interpolation and Boltzmann transport (56 atoms, 14 bands, 447 irreducible k-points): 9 s on 4 vCPUs (AMD EPYC).", "Together these used 9.8 vCPU-hours."]}}